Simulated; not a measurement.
{"formula": "SrPdIO6", "space_group": "C2", "property": "band gap", "method": {"name": "HSE06, without phonons or spin–orbit coupling", "program": "dft", "known_error": "In our one test on a magnet of a 4d or 5d metal HSE06's gap was about 2 eV wider than the measured one, and in 44 magnetic insulators of 3d metals it missed by 0.7 eV on average."}, "notes": ["Whether the gap is direct is judged in the zone of the magnetic cell, which is twice as large as the crystal's primitive cell and folds its bands.", "Spin–orbit coupling, which is left out, may change this gap.", "The remaining notes are on the crystal's structure and ground state.", "r²SCAN can choose the wrong magnetic order, or give one to a crystal that really has none."], "values": {"band_gap_eV": 2.41, "gap_type": "indirect", "least_direct_gap_eV": 2.5, "band_gap_with_spin_orbit_eV": null, "sizes_of_the_largest_moments_within_atomic_spheres_μB": {"Pd": 0.57, "O": 0.12}}, "structure": {"cell": {"a": 5.38, "b": 9.026, "c": 5.326, "beta": 91.25}, "sites": [["Sr", "2a", 0, 0, 0], ["Pd", "2b", 0, 0.6708, 0.5], ["I", "2b", 0, 0.3367, 0.5], ["O", "4c", 0.1271, 0.4973, 0.7009], ["O", "4c", 0.1519, 0.2026, 0.7176], ["O", "4c", 0.2026, 0.8296, 0.6898]], "relaxed_in": "r²SCAN", "starting_structure": "a calculated one from the Alexandria database"}, "ground_state": {"method": "r²SCAN", "program": "dft", "energy_above_hull_meV_per_atom": 11, "band_gap_eV": 1.02, "band_gap_with_spin_orbit_eV": 1.0, "magnetic_order": "antiferromagnetic"}, "notes_on_the_results": {"notes": ["HSE06 with spin–orbit coupling isn't set up here for magnets. The change that the coupling makes in r²SCAN would leave a gap of 2.39 eV, but what it does to this partly filled shell there needn't hold in HSE06."]}, "run_times": {"this_property": ["HSE06 single point with band energies (18 atoms, 32 k-points, bands at 6 k-points, spin-polarised): 1.8 min on 16 vCPUs (Intel Xeon)."]}}